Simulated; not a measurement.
{"formula": "NaLiCe2Br8", "space_group": "P2/m", "property": "magnetic ground state among collinear orders", "method": {"name": "r²SCAN+U (U = 1 eV on Ce)", "program": "dft", "known_error": "On oxides and halides of Ce and uranium we have tested it on only two measured magnets, which are too few to give its error."}, "notes": ["The moments are spins alone, and a site's is that within a sphere whose radius is about 0.4 of its atom's shortest bond.", "In our tests on UO₂, CeO₂ and CeF₃, the gap in r²SCAN+U was about 1 to 3 eV too narrow (against the measured gaps in Chen and Kaltsoyannis, J. Phys. Chem. C 126, 11426, 2022; Lukens et al., Chemical Science, 2023; and Itoh et al., Journal of Luminescence, 2009)."], "caution": "Some of these results are doubtful; see the notes after them.", "values": {"magnetic_order": "antiferromagnetic", "kind_of_order_is_decided_in_this_method": false, "net_moment_μB_per_formula_unit": 0.0, "site_moments_μB": {"Ce": [1.01, -1.01]}, "list_of_orders": [{"order": "spins opposed in all of the Ce–Ce pairs at 4.35 Å, all at 4.47 Å, all at 6.64 Å and none at 6.92 Å", "energy_meV_per_magnetic_atom": -0.2}, {"order": "spins opposed in all of the Ce–Ce pairs at 4.35 Å, all at 4.47 Å, none at 6.64 Å and all at 6.92 Å", "energy_meV_per_magnetic_atom": -0.2}, {"order": "the ground state's order (spins opposed in all of the Ce–Ce pairs at 4.35 Å, all at 4.47 Å, none at 6.64 Å and none at 6.92 Å)", "energy_meV_per_magnetic_atom": -0.2}, {"order": "spins opposed in all of the Ce–Ce pairs at 4.35 Å, all at 4.47 Å, all at 6.64 Å and all at 6.92 Å", "energy_meV_per_magnetic_atom": -0.2}, {"order": "parallel spins", "energy_meV_per_magnetic_atom": 0}]}, "structure": {"cell": {"a": 6.639, "b": 8.819, "c": 6.921, "beta": 93.03}, "sites": [["Na", "1a", 0, 0, 0], ["Li", "1b", 0, 0.5, 0], ["Ce", "2l", 0.5, 0.2536, 0.5], ["Br", "2m", 0.2706, 0, 0.6628], ["Br", "2n", 0.2658, 0.5, 0.6693], ["Br", "4o", 0.224, 0.2648, 0.1663]], "relaxed_in": "r²SCAN+U (U = 1 eV on Ce)", "starting_structure": "a calculated one from the Alexandria database"}, "ground_state": {"method": "r²SCAN+U", "program": "dft", "energy_above_hull_meV_per_atom": 50}, "notes_on_the_results": {"notes": ["By their coarse meshes of k-points, the list's energies can be several meV off.", "The lowest orders that were compared lie within 1 meV per magnetic atom of each other, so in this method the crystal would order only below about 10 K, if at all, unless other pairs of spins couple more strongly.", "The magnetic order is undecided, since the lowest states are too close to rank with confidence. One of them has a net moment of 2.0 μB per formula unit, and the values are for another. Spins are opposed in all of the Ce–Ce pairs at 4.35 Å and in all at 4.47 Å. The spins form alternating (010) layers, 4.5 Å apart.", "This is the lowest state found from 17 collinear starts. The list's distances and energies, per Ce, are from rougher runs with fewer k-points, on the structure relaxed from parallel spins. With the full k-points, and relaxed only where that promised a gain, this state lies 0.2 meV per Ce below parallel spins. Relaxing this order promised next to no gain, so its structure is the one to which the parallel start relaxed. The gap depends on the order: in r²SCAN+U and on the same k-points, another state, with a net moment of 2.0 μB per formula unit, has a gap that is 0.06 eV narrower. The list leaves out further states, from −0.2 up.", "The electrons with a U may settle in several states, and this is the lowest that a search found in this cell. The moment on Ce is the spin alone, without the orbital moment, which opposes the spin and is usually larger. A run that starts from free atoms' orbitals, with high parallel spins, ends instead in another insulating state. That lies 29 meV per atom above the lowest state that a search of the orbitals finds, with both on a starting guess that a learned potential had relaxed and DFT hadn't."]}}